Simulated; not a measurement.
{"formula": "SrIrZnGa", "space_group": "R3m", "property": "electric field gradients and quadrupole couplings", "method": {"name": "r²SCAN", "program": "dft", "known_error": "These runs use's own PAW data, which differ from the ground state's."}, "notes": ["The gradients are for atoms at rest. Vzz is the tensor's principal value of largest size. A coupling is the size of eQVzz/h, for the isotope's tabulated quadrupole moment Q (Stone, IAEA, INDC(NDS)-0833, 2021).", "Spin–orbit coupling is left out, which can move the gradients at and beside Ir. In our tests it moved some heavy elements' by next to nothing, and Bi's in Bi₂Se₃ by over half."], "caution": "Some of these results are doubtful; see the notes after them.", "structure": {"cell": {"a": 4.342, "c": 16.407}, "sites": [["Sr", "3a", 0, 0, 0], ["Ir", "3a", 0, 0, 0.1901], ["Zn", "3a", 0, 0, 0.811], ["Ga", "3a", 0, 0, 0.5287]], "relaxed_in": "r²SCAN", "starting_structure": "a calculated one from the Alexandria database"}, "values": {"sites": {"Sr": {"Vzz_1e21_V_per_m2": -8.77, "asymmetry": 0.0, "isotope": "87Sr", "quadrupole_coupling_size_MHz": 64.7, "highest_NQR_line_MHz": 10.8}, "Ir": {"Vzz_1e21_V_per_m2": 21.5, "asymmetry": 0.0, "Vzz_axis": "along c", "isotope": "191Ir", "quadrupole_coupling_size_MHz": 424, "highest_NQR_line_MHz": 212}, "Zn": {"Vzz_1e21_V_per_m2": 9.92, "asymmetry": 0.0, "isotope": "67Zn", "quadrupole_coupling_size_MHz": 29.3, "highest_NQR_line_MHz": 8.78}, "Ga": {"Vzz_1e21_V_per_m2": 14.7, "asymmetry": 0.0, "isotope": "69Ga", "quadrupole_coupling_size_MHz": 60.7, "highest_NQR_line_MHz": 30.4}}}, "ground_state": {"method": "r²SCAN", "program": "dft", "energy_above_hull_meV_per_atom": 41, "magnetic_order": "none"}, "notes_on_the_results": {"notes": ["By Löwdin's projections in the DFT code, Ir's d orbitals hold 8.34 electrons, and dxy + dx²−y² − (dxz + dyz)/2 − dz² is −0.14, with z along the axis of Vzz. These counts move charge from anions to cations, so they compare only between sites with like neighbours, and to about 0.03 electron. A positive imbalance makes Vzz more positive, but uneven p orbitals, which aren't counted, often outweigh it.", "The gradient at Ir is less sure than the known error says.", "At Sr, Zn and Ga, a coarser mesh of k-points may change the gradient by up to a quarter, or by 0.04 × 10²¹ V/m² where it is small."]}, "run_times": {"this_property": ["r²SCAN single point with electric field gradients (4 atoms, 12,544 k-points): 3.6 min on 4 vCPUs (Intel Xeon).", "r²SCAN single point with electric field gradients on a coarser k-mesh as a check (4 atoms, 5,324 k-points): 37 s on 4 vCPUs (Intel Xeon).", "r²SCAN single point (4 atoms, 2,560 k-points): 41 s on 4 vCPUs (AMD EPYC).", "Together these used 20 vCPU-minutes."]}}